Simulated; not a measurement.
{"formula": "Rh3Pt4Zn2", "space_group": "C2/m", "property": "plasma frequency and Fermi velocity", "method": {"name": "r²SCAN", "program": "The DFT code and BoltzTraP2 26.3.1", "known_error": "In our tests on 28 metals, its plasma frequencies missed the measured ones by 13% in the median and were mostly too high, most of all in the magnets Fe and FeSn, at 1.7 and 2.6 times the measured."}, "notes": ["BoltzTraP2 interpolated the bands from 9434 irreducible k-points. The sums over the Fermi surface are at 300 K, without spin–orbit coupling. The plasma frequency is Drude's, unscreened. All electrons are taken to have one mean free path λ, which isn't calculated. Correlations that make electrons heavier are left out.", "These are the figures of the magnetic order that is given, and can change much with that order."], "caution": "The crystal's structure or ground state is in some doubt; see the notes after the results.", "structure": {"cell": {"a": 8.579, "b": 3.864, "c": 8.19, "beta": 108.04}, "sites": [["Rh", "2a", 0, 0, 0], ["Rh", "4i", 0.3353, 0, 0.451], ["Pt", "4i", 0.0003, 0, 0.3306], ["Pt", "4i", 0.3336, 0, 0.1105], ["Zn", "4i", 0.3318, 0, 0.7769]], "relaxed_in": "r²SCAN", "starting_structure": "a calculated one from the Alexandria database"}, "values": {"plasma_frequency_eV": 2.89, "rms_fermi_velocity_1e5_m_per_s": 2.15, "resistivity_times_mean_free_path_1e-16_ohm_m2": 14.6, "lowest_plasma_frequency_eV": 2.39, "highest_plasma_frequency_eV": 3.24, "resistivity_times_mean_free_path_along_best_axis_1e-16_ohm_m2": 12.2, "resistivity_times_mean_free_path_along_worst_axis_1e-16_ohm_m2": 20.6, "spin_polarisation_of_current_percent": 3}, "ground_state": {"method": "r²SCAN", "program": "dft", "energy_above_hull_meV_per_atom": 50, "magnetic_order": "ferromagnetic", "kind_of_order_is_decided_in_this_method": false}, "notes_on_the_results": {"notes": ["The plasma frequency is 3.24 eV normal to the ab plane, 2.97 along b and 2.39 along a, with a root mean square of 2.89.", "The resistivity times λ is 12.2 × 10⁻¹⁶ Ω m² at 3° from the normal to the ab plane, 13.3 along b and 20.6 at 3° from a, with a harmonic mean of 14.6.", "The mean plasma frequency is 2.07 eV for the majority spin and 2.01 eV for the minority spin, which add in squares. In these sums the two spins have 0.57 and 0.43 states per eV and atom, with root-mean-square velocities of 2.04 and 2.28 × 10⁵ m/s. With one relaxation time, the current's spin polarisation is 3%, in favour of the majority spin.", "The remaining notes are on the crystal's structure and ground state.", "The magnetic order is undecided, since the lowest states are too close to rank with confidence. DFT often gives a metal weak moments that the real one lacks, so this one's may not be real.", "The moments vanish in a run with spin–orbit coupling, so the magnetic order that is given may exist only without it."]}, "run_times": {"this_property": ["r²SCAN single point with band energies, 32 runs (9 atoms, 675 k-points, spin-polarised): from 28 s to 1.9 min (both of those: bands at 590 k-points) on 16 vCPUs, summing to 31 min.", "BoltzTraP2, band interpolation and Boltzmann transport, 3 runs (9 atoms, 17 bands): from 6 s (447 irreducible k-points) to 14 s (1,214 irreducible k-points) on 4 vCPUs (AMD EPYC), summing to 27 s.", "BoltzTraP2, band interpolation and Boltzmann transport, 2 runs (9 atoms, 17 bands): 41 s (3,989 irreducible k-points) and 4.2 min (9,434 irreducible k-points) on 32 vCPUs (AMD EPYC).", "Together these used 11 vCPU-hours."]}}